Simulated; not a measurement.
{"formula": "SrLaGa3O7", "space_group": "Cmm2", "property": "point defect", "of": {"defect": "interstitial H"}, "method": {"name": "r²SCAN supercell at one k-point, searched from several starting structures in PBEsol, corrected for its size, and set against HSE06's band edges", "program": "VASP 6.6.1, with our DFT code for the band edges and the permittivity, and pydefect 0.10.1 for the correction", "known_error": "Hydrogen's levels were 0.07 eV from measured ones on average in eight semiconductors, though in wide gaps it came out deep where a shallow state is also seen; formation energies were 0.5 eV off for Schottky and Frenkel pairs, nearly all in halides, and a like calculation of neutral oxygen vacancies was 0.8 eV off."}, "notes": ["Charges from +1 to −1 were calculated, in a supercell of 48 atoms whose images lie 9.7 Å apart. There, at one mean-value k-point, away from Γ, VASP relaxed eleven defect structures with PBEsol, and then, with r²SCAN, the best at each charge that the defect held. A relaxation stops, often at its first step in the second functional, once it is predicted to gain under 4 meV more in the first or 8 meV in the second, and that gain is counted. One that runs out of steps may have up to 50 meV left. The size correction (after Kumagai and Oba) uses a static permittivity of 9.1 to 14.4 by axis.", "Only its likeliest places were calculated, so a lower one may have been missed. Only the nearest neighbours are listed, so longer bonds may be left out. HSE06 often makes so wide a gap too narrow, by a few tenths of an eV or, in the widest, by over 2 eV, so levels may lie further from one edge or both than is given, and one just inside the true gap may be missed. The edges' error also passes into the formation energies of charged states, and of those with a shallow or localised carrier.", "The remaining notes are on the crystal's structure and ground state.", "The gap in r²SCAN is typically 20 to 30% too narrow, by our tests."], "caution": "Some of these results are doubtful; see the notes after them.", "structure": {"cell": {"a": 11.395, "b": 11.372, "c": 5.336}, "sites": [["Sr", "4e", 0, 0.1616, 0], ["La", "4d", 0.3364, 0, 0.0173], ["Ga", "4c", 0.25, 0.25, 0.51], ["Ga", "4d", 0.144, 0, 0.4751], ["Ga", "4e", 0, 0.3565, 0.5426], ["O", "2a", 0, 0, 0.3273], ["O", "2b", 0, 0.5, 0.7067], ["O", "4d", 0.1485, 0, 0.8119], ["O", "4e", 0, 0.3683, 0.205], ["O", "8f", 0.1264, 0.2918, 0.7114], ["O", "8f", 0.2158, 0.1241, 0.305]], "relaxed_in": "r²SCAN", "starting_structure": "a calculated one from the Alexandria database"}, "values": {"host_band_gap_eV": 5.04, "stable_charges": [1, -1], "transition_levels": [{"charges": "+1/-1", "above_valence_band_eV": 3.69, "below_conduction_band_eV": 1.35}], "formation_energy_with_fermi_level_at_valence_band_top_eV": {"+1": -2.25, "-1": 5.13}, "formation_energy_with_fermi_level_in_mid_gap_eV": 0.27, "growth_for_these_energies": {"favours_the_defect": "most", "chemical_potentials_from_elements_at_0_K_eV": {"H": -0.71}, "in_equilibrium_with": ["H₂ gas at 1000 K and 1 bar"]}}, "ground_state": {"method": "r²SCAN", "program": "our DFT code", "energy_above_hull_meV_per_atom": 0, "magnetic_order": "none"}, "notes_on_the_results": {"notes": ["Aligned by the mean electrostatic potential, HSE06's valence-band top lies 0.75 eV below r²SCAN's, and its conduction-band bottom 0.33 eV above r²SCAN's, whose gap is 3.97 eV with the supercell's settings. Unless it is said below, a deep level stays put while those edges move, so its depth changes by that edge's shift.", "The level (+1/−1) takes more than one electron at once (negative U), and there the charge 0 lies 0.77 eV higher with its electron self-trapped (and its self-interaction taken out).", "At a charge of +1, it has 1 O at 1.01 Å. At a charge of −1, it has 1 Ga at 1.71 Å and 1 Sr at 2.52 Å.", "These further numbers aren't settled. The distortion that traps the electron costs 2.02 eV, so that its light would peak at 2.44 eV.", "With the Fermi level at the valence-band top, the formation energy is 2.21 eV at a charge of 0. By these runs that charge is never stable.", "H₂ is taken as no richer than at 1000 K and 1 bar, and all else is at 0 K. Steam and hydrogen's other gaseous compounds are counted only as solids at 0 K, so in a crystal that hydrogen reduces easily the true formation energy is higher. With the Fermi level less than 2.25 eV above the valence-band top its energy is below zero, so it would form until it had pushed the Fermi level back."]}, "run_times": {"this_property": ["Our DFT code, r²SCAN single point (24 atoms, 24 k-points): 16 s on 4 vCPUs (AMD EPYC).", "Our DFT code, HSE06 single point with band energies (24 atoms, 16 k-points, bands at 1 k-point): 93 s on 16 vCPUs (AMD EPYC).", "Our DFT code, r²SCAN single point with band energies (24 atoms, 54 k-points, bands at 4 k-points): 26 s on 4 vCPUs (AMD EPYC).", "Our DFT code, r²SCAN DFPT Γ-point phonons, permittivity and Born charges with their ground state (24 atoms, 24 k-points, further k-points of its own for the field's response): 74 s on 16 vCPUs (AMD EPYC).", "pydefect, finite-size charge corrections, 16 runs: 2 to 3 s each on 4 vCPUs (Intel Xeon), summing to 37 s.", "Its runs, timed or not, include those on the perfect crystal, and any on an element, but not those behind its hull of competing phases."]}}